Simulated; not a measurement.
{"formula": "Hf3Al5", "space_group": "Pmmm", "property": "relaxed structure and formation energy", "method": {"name": "r²SCAN", "program": "dft", "known_error": "On alloys and other crystals with few anions or none in our tests, it missed measured formation enthalpies by 0.05 eV per atom and volumes by 1.5% on average. Its competing phases and elements may have used any of our builds. Put on one zero, their energies agreed within 0.13 meV per atom in nine of ten, but about one magnetic run in fifty ended in another state."}, "notes": ["A learned potential took the relaxation's first steps, and DFT finished it. No distortion of lower symmetry was looked for, except any that an order of spins or orbitals brings, so the crystal may be unstable against one.", "The values with spin–orbit coupling rest on a further run, with no atom moved. All the others leave it out.", "The hull is built from a list of measured and predicted phases of these elements, in the same method. Most of those were relaxed by a learned potential and then loosely by DFT, which in a few left the potential's cell as it was.", "In our tests the cohesive energies of 22 transition metals missed by 0.4 eV per atom on average, and a compound carries its elements' errors in proportion.", "The states at the Fermi level are averaged over about 0.1 eV.", "A label such as Hf1 counts that element's sites, in the structure's order.", "The formation energy is relative to hcp Hf and fcc Al.", "Our list of phases has no other structure of this formula, so none was compared."], "structure": {"cell": {"a": 4.035, "b": 4.17, "c": 8.473}, "sites": [["Hf", "1a", 0, 0, 0], ["Hf", "2s", 0.5, 0, 0.2698], ["Al", "1c", 0, 0, 0.5], ["Al", "1f", 0.5, 0.5, 0], ["Al", "1h", 0.5, 0.5, 0.5], ["Al", "2r", 0, 0.5, 0.2435]], "relaxed_in": "r²SCAN", "before_relaxation": {"source": "a guess, made by putting other elements into another crystal's structure, and relaxing or resizing it with learned potentials", "space_group": "Pmmm", "cell": {"a": 4.036, "b": 4.141, "c": 8.462}, "sites": [["Hf", "1a", 0, 0, 0], ["Hf", "2s", 0.5, 0, 0.2707], ["Al", "1c", 0, 0, 0.5], ["Al", "1f", 0.5, 0.5, 0], ["Al", "1h", 0.5, 0.5, 0.5], ["Al", "2r", 0, 0.5, 0.2447]]}}, "values": {"formation_energy_eV_per_atom": -0.434, "energy_above_hull_meV_per_atom": 70, "cohesive_energy_eV_per_atom": 5.06, "band_gap_eV": 0.0, "states_at_fermi_level_per_eV_per_atom": 0.42, "unenhanced_sommerfeld_coefficient_mJ_per_K2_per_mol_of_atoms": 1.0, "density_g_per_cm3": 7.81, "volume_Å3_per_atom": 17.82, "magnetic_order": "none", "formation_energy_with_spin_orbit_eV_per_atom": -0.434, "band_gap_with_spin_orbit_eV": 0.0, "states_at_fermi_level_with_spin_orbit_per_eV_per_atom": 0.43, "dimensions_of_bonding": 3, "is_polar": false, "nearest_neighbours_Å": {"Hf–Al": 2.81, "Al–Al": 2.89}, "neighbours": {"Hf1": "8 Al (4 at 2.90 and 4 at 2.93 Å) and 4 Hf at 3.05 Å [cuboctahedron]", "Hf2": "10 Al at 2.81 to 3.09 Å and 2 Hf at 3.05 Å [cuboctahedron]", "Al1": "4 Hf at 2.81 Å and 8 Al (4 at 2.90 and 4 at 3.01 Å) [cuboctahedron]", "Al2": "4 Al at 2.89 Å and 8 Hf (4 at 2.90 and 4 at 3.09 Å) [cuboctahedron]", "Al3": "4 Hf at 2.85 Å and 8 Al (4 at 2.90 and 4 at 2.97 Å) [cuboctahedron]", "Al4": "6 Al (2 at 2.89, 2 at 2.97 and 2 at 3.01 Å) and 6 Hf (4 at 2.91 and 2 at 2.93 Å) [cuboctahedron]"}, "lowest_mixture_of_other_formulas": [{"formula": "HfAl2", "space_group": "P6_3/mmc", "share_of_atoms": 0.675, "formation_energy_eV_per_atom": -0.512, "structure_is_from": "the Materials Project"}, {"formula": "Hf6Al7", "space_group": "R-3m", "share_of_atoms": 0.325, "formation_energy_eV_per_atom": -0.489, "structure_is_from": "Alexandria"}], "energy_above_that_mixture_meV_per_atom": 70}, "notes_on_the_results": {"notes": ["The relaxed crystal is itself among the listed phases, one built by analogy with a form of Ti₃Al₅.", "No lower state came from starting with parallel or opposed spins."]}, "run_times": {"relaxation_and_ground_state": ["The learned potential PET-MAD, first guess at the structure, which DFT may not use (8 atoms): 10 s on 4 vCPUs (Intel Xeon).", "r²SCAN single point, 10 runs (8 atoms): from 7 s (216 k-points, light settings) to 21 s (216 k-points, spin-polarised, light settings) on 4 vCPUs, summing to 2.1 min.", "r²SCAN single point, 4 runs (16 atoms, spin-polarised, light settings): from 8 s (144 k-points) to 15 s (140 k-points) on 16 vCPUs, summing to 49 s.", "r²SCAN relaxation (8 atoms, 294 k-points, 5 steps): 8 s on 16 vCPUs (AMD EPYC).", "r²SCAN single point with band energies (8 atoms, 294 k-points, bands at 275 k-points): 7 s on 16 vCPUs (AMD EPYC).", "r²SCAN single point with density of states (8 atoms, 128 k-points, 1,024-point k-mesh for the density of states): 12 s on 4 vCPUs (AMD EPYC).", "r²SCAN+SOC single point with density of states (8 atoms, 128 k-points, 1,024-point k-mesh for the density of states): 24 s on 16 vCPUs (Intel Xeon).", "Together these used 33 vCPU-minutes."]}}